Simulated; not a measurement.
{"step": "BH2OH* → BHOH* + H*", "face": "Mo(321)", "about": "Part of a network of reactions for the thermal atomic layer deposition of Mo on itself. The slab was cut from the crystal at rev-vdW-DF2's lattice (a = 3.149 Å), and is 8.2 Å thick, with its lowest 45% of atoms held. It has narrow (110) terraces, between close-packed steps. In rev-vdW-DF2's tests of this slab with Cl, CO and an adatom, a finer k-mesh than the energies' moved an energy of adsorption by up to 0.02 eV (0.9%), a wider cell (where the site was the same) by 0.010 eV (0.5%), and more held layers by 0.007 eV (0.4%), where the percentages are of those energies' mean size.", "method": "Plane-wave PAW DFT in our DFT code. rev-vdW-DF2 made the structures and vibrations, from starts that learned potentials proposed, and r²SCAN+rVV10, optB88-vdW and RPBE are single points on those structures. optB88-vdW is close kin to rev-vdW-DF2, so their agreement shows little, and RPBE has no dispersion, so it binds large fragments too weakly. A star marks what is adsorbed. Each fragment is alone in its cell on a clean face, where a film that grows is crowded and rough. Energies are electronic, with no zero-point energy unless they say so. The slab is Mo66, with its lowest 30 atoms held, in a cell of 1.11 nm² by 25 Å, with a dipole correction. Its k-mesh is 2×2 shifted for structures and 3×3 for energies, which are extrapolated from a Gaussian smearing of 0.2 eV. Each energy had a search for lower electronic states. rev-vdW-DF2's also tested for a magnet, and the other methods have spin only where it found one. Wavenumbers are with the slab held still, so by the reduced mass the stretch of a bond to one of its atoms is too low, by up to about half where that atom is much the lighter. Reactants and products are each at their lowest found, and apart, from runs that aren't among those timed here. Free molecules and solids were relaxed in rev-vdW-DF2 too, in cells and meshes of their own, and each method has one cutoff for them and the slab. Atoms count as bonded within 1.22 times the sum of their covalent radii plus 0.1 Å, and hollows of different stacking aren't told apart.", "search": "The learned potential PET-MAD began 18 scans and 40 guesses with the bonds half made, and refined the lowest, which it also tried at 24 other places. Another learned potential climbed from 32 copies of the lowest tops. DFT tried 2 of the lowest paths, and a lower one may exist. Moves between sites and conformers are taken to be faster than the step. One calculator jumped between all these structures, which is the likely cause of any warning on its trajectory's energy.", "known_errors": ["Against 15 barriers of small molecules on Ru, Rh, Ir and NiAl, derived from measurements (three are those of functionals that match molecular beams, one of them RPBE), the mean absolute error was 0.41 eV (46% of the mean size) in rev-vdW-DF2, 0.50 (55%) in r²SCAN+rVV10, 0.35 (39%) in optB88-vdW and 0.16 (18%) in RPBE. On average rev-vdW-DF2 put the 7 from the gas 0.56 eV (77%) too low, the 5 splittings on the surface 0.29 eV (31%) too low and the 3 recombinations 0.28 eV (22%) too high. In rev-vdW-DF2, 29 differences between them of over 0.2 eV (0.87 on average) were 58% off, and 86% had the right sign. So rev-vdW-DF2 missed our pass mark (0.2 eV and 25%, with differences under 50% off and 85% right in sign). RPBE met it. Trends between faces are barely tested. No measured case had a halogen, a precursor or a large ligand, or was on Mo or a silicide.", "A random 162 steps were searched again on PET-MAD alone, about three times as hard and from another seed. In rev-vdW-DF2 its top was over 0.1 eV lower (about 14% of a typical barrier) in 24, and that much higher in 11. Only 10 of the lower ones were converged saddles that lead to the products, and those were at most 0.5 eV lower.", "As a test of the program alone, VASP made r²SCAN+rVV10 single points on the same structures for 1099 steps of smaller fragments without spin. Its barriers differed from our DFT code's by a mean 0.004 eV (0.6% of their mean size), and by at most 0.03."], "outcome": "The top is a saddle that was converged on DFT's forces, with a negative curvature along its mode. DFT relaxations from its two sides gave the structures before and after it. Those could stop at 0.05 eV/Å, so either may be a shelf and no true minimum.", "top_above_the_reactants_eV": {"rev-vdW-DF2": 0.22, "r²SCAN+rVV10": 0.2, "optB88-vdW": 0.3, "RPBE": 0.18, "range": "0.12 eV, 53% of their mean size (0.10 eV without RPBE)"}, "top_above_the_free_molecule_eV": {"rev-vdW-DF2": -1.88, "r²SCAN+rVV10": -2.16, "optB88-vdW": -1.66, "RPBE": -1.09, "range": "1.07 eV, 63% of their mean size (0.50 eV without RPBE)", "signs": "agree"}, "reaction_energy_eV": {"rev-vdW-DF2": -0.53, "r²SCAN+rVV10": -0.66, "optB88-vdW": -0.49, "RPBE": -0.65, "range": "0.17 eV, 29% of their mean size (0.17 eV without RPBE)", "signs": "agree"}, "rates": {"about": "By transition-state theory, at kT/h over the highest in free energy of the top and the two sides, with no tunnelling, diffusion or count of equivalent paths. Where two fragments meet, a constant is per site, and is to be multiplied by both coverages. The adsorbate's atoms vibrate harmonically on a rigid slab, with imaginary modes and those under 50 cm⁻¹ raised to that, which understates the entropy of what is loosely bound.", "°C": [200, 300, 400], "forward": {"rev-vdW-DF2_zero_point_change_to_the_top_eV": -0.11, "rev-vdW-DF2_prefactor_over_the_top_at_300_°C_per_s": "1.5e+13", "log10_rate_constant_per_s": {"rev-vdW-DF2": [11.9, 12.2, 12.4], "r²SCAN+rVV10": [12.2, 12.4, 12.6], "optB88-vdW": [11.1, 11.5, 11.8], "RPBE": [12.3, 12.5, 12.7], "range": [1.2, 1.0, 0.9], "range_without_RPBE": [1.1, 0.9, 0.8]}}, "backward": {"rev-vdW-DF2_zero_point_change_to_the_top_eV": -0.04, "rev-vdW-DF2_prefactor_over_the_top_at_300_°C_per_s": "6.9e+12", "log10_rate_constant_per_s": {"rev-vdW-DF2": [5.2, 6.6, 7.5], "r²SCAN+rVV10": [4.2, 5.7, 6.8], "optB88-vdW": [4.8, 6.2, 7.3], "RPBE": [4.3, 5.8, 6.9], "range": [1.0, 0.9, 0.7], "range_without_RPBE": [1.0, 0.9, 0.7]}}, "from_the_gas": {"about": "Of an ideal gas that is trapped at every collision, and then either leaves or takes this step, on 15 sites a nm².", "collisions_per_site_and_s_at_10_Pa": [15000.0, 13000.0, 12000.0], "log10_chance_per_collision": {"rev-vdW-DF2": [0.0, 0.0, 0.0], "r²SCAN+rVV10": [0.0, 0.0, 0.0], "optB88-vdW": [0.0, 0.0, 0.0], "RPBE": [0.0, 0.0, 0.0], "range": [0.0, 0.0, 0.0], "range_without_RPBE": [0.0, 0.0, 0.0]}}}, "in_rev-vdW-DF2": {"apart": {"BH2OH*": "B to 3 Mo; H to 1 Mo (×2); O to 2 Mo", "BHOH*": "B to 4 Mo; H to 1 Mo; O to 1 Mo", "H*": "H to 2 Mo"}, "along_the_path": {"before": {"eV_against_the_top_on_the_structures_mesh": -0.01, "parting_B1–H3_Å": 1.47, "bonded": "B to 4 Mo; H to 1 Mo (×2); O to 1 Mo"}, "top": {"eV_against_the_top_on_the_structures_mesh": 0.0, "parting_B1–H3_Å": 1.68, "bonded": "B to 4 Mo; H to 1 Mo; H to 2 Mo; O to 1 Mo"}, "after": {"eV_against_the_top_on_the_structures_mesh": -0.27, "parting_B1–H3_Å": 2.88, "bonded": "B to 4 Mo; H to 1 Mo; H to 3 Mo; O to 1 Mo"}}, "at_the_top": {"bonds_to_the_slab_Å": {"B1–Mo(s)": [2.27, 2.41, 2.48, 2.57], "H2–Mo(s)": [1.86], "H3–Mo(s)": [1.87, 2.12], "O4–Mo(s)": [2.26]}, "own_bonds_Å": {"B1–H2": 1.33, "B1–O4": 1.47, "O4–H5": 0.98}, "bader_charge_e": -0.9, "bader_charges_e": {"B1": 0.77, "H2": -0.5, "H3": -0.39, "O4": -1.35, "H5": 0.57}, "work_function_eV": {"clean": 4.45, "with_it": 4.17}, "d_band_centre_of_the_bonded_atoms_when_clean_eV": -0.21, "largest_move_of_a_slab_atom_Å": 0.12, "wavenumbers_cm-1": "436i 142 204 288 355 372 421 564 710 896 968 1379 1517 1626 3576", "structure_Å": "B1 0.00 0.00 0.51; H2 0.97 0.75 1.02; H3 -1.17 1.19 0.26; O4 -0.57 -0.73 1.64; H5 -1.16 -0.22 2.23; Mo(s) -1.32 0.46 -1.46; Mo(s) 0.67 -1.42 -1.41; Mo(s) 1.65 0.99 -0.70; Mo(s) -1.26 -2.20 0.07; Mo(s) -0.39 2.91 -0.69"}}, "notes": ["No barrier was sought between the gas and its adsorbed state."], "run_times": ["a search for a fragment's poses with the learned potential PET-MAD (71 atoms): 147 s on 16 vCPUs (AMD EPYC).", "a search for a step's saddles with the learned potential PET-MAD (71 atoms): 538 s on 16 vCPUs (AMD EPYC).", "rev-vdW-DF2 search for a saddle and its ends in our DFT code, with the learned potential PET-MAD choosing the steps (71 atoms): 1,445 s on 16 vCPUs (Intel Xeon).", "rev-vdW-DF2 relaxation of a slab in our DFT code (66 atoms): 29 s on 16 vCPUs (AMD EPYC).", "rev-vdW-DF2 single point on a slab in our DFT code, with a search for lower electronic states, 3 runs (66 to 71 atoms): 16 to 368 s each on 16 vCPUs (AMD EPYC).", "r²SCAN+rVV10 single point on a slab in our DFT code, with a search for lower electronic states, 2 runs (66 to 71 atoms): 117 to 534 s each on 16 vCPUs (AMD EPYC, Intel Xeon).", "optB88-vdW single point on a slab in our DFT code, with a search for lower electronic states, 2 runs (66 to 71 atoms): 36 to 222 s each on 16 vCPUs (AMD EPYC, Intel Xeon).", "RPBE single point on a slab in our DFT code, with a search for lower electronic states, 2 runs (66 to 71 atoms): 34 to 100 s each on 16 vCPUs (AMD EPYC, Intel Xeon).", "searches for saddles and their ends with a learned potential, and not DFT (71 atoms): 27 s on one shared H100.", "rev-vdW-DF2 force constants of an adsorbate by finite differences in our DFT code (71 atoms): 593 s on 16 vCPUs (AMD EPYC)."]}